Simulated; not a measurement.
{"formula": "Ag4Bi2O5", "space_group": "Pnna", "property": "dielectric response", "method": {"name": "r²SCAN perturbation theory, at 0 K", "program": "dft", "known_error": "In our tests of r²SCAN on salts of Pb or Bi, without spin–orbit coupling, the static permittivity was typically 17% from the measured one and up to 68% (12 crystals), and no electronic permittivity under 10 was compared with a measurement."}, "notes": ["The indices and the reflectance, at normal incidence, hold well below the gap and above the vibrations, and the polarisability is by Clausius and Mossotti's relation. A single permittivity is a mean over directions, and the single index and the reflectance follow from the mean electronic permittivity. The principal indices are listed lowest first, and the birefringence is their spread.", "Tensors have x along a and y in the plane of a and b, and a Born tensor is that of the atom at its site's listed position, with a row for each direction of the field. An element's sites are numbered in the structure's order.", "The listed frequencies are harmonic, at Γ and transverse, with each degenerate set given once. Stability away from Γ wasn't calculated.", "The remaining notes are on the crystal's structure and ground state.", "r²SCAN puts Cu's and Ag's filled d levels too high, so such a compound's gap is typically 0.8 to 1.5 eV too narrow, and can close."], "caution": "Some of these results are doubtful; see the notes after them.", "structure": {"cell": {"a": 14.286, "b": 5.836, "c": 8.73}, "sites": [["Ag", "4c", 0.25, 0, 0.0632], ["Ag", "4d", 0.748, 0.25, 0.25], ["Ag", "8e", 0.0795, 0.511, 0.6427], ["Bi", "8e", 0.1114, 0.5039, 0.0845], ["O", "4c", 0.25, 0, 0.563], ["O", "8e", 0.0444, 0.0536, 0.6271], ["O", "8e", 0.115, 0.6359, 0.4185]], "relaxed_in": "r²SCAN", "starting_structure": "a measured one from the Crystallography Open Database"}, "values": {"static_permittivity": 15.1, "electronic_permittivity": 6.41, "ionic_permittivity": 8.69, "refractive_index": 2.53, "principal_refractive_indices": [2.496, 2.512, 2.587], "birefringence": 0.091, "reflectance_below_the_gap": 0.188, "electronic_polarisability_Å3_per_formula_unit": 27.9, "static_permittivity_tensor": [[21.6, 0, 0], [0, 14.1, 0], [0, 0, 9.6]], "electronic_permittivity_tensor": [[6.69, 0, 0], [0, 6.31, 0], [0, 0, 6.23]], "born_charges_e": [{"site": "Ag1", "mean": 0.85, "tensor": [[1.4, 0.47, 0], [0.71, 0.88, 0], [0, 0, 0.27]]}, {"site": "Ag2", "mean": 1.05, "tensor": [[0.8, 0, 0], [0, 1.25, -0.59], [0, -0.6, 1.09]]}, {"site": "Ag3", "mean": 1.11, "tensor": [[0.78, 0.23, -0.26], [0.31, 1.11, -0.32], [-0.15, -0.15, 1.43]]}, {"site": "Bi", "mean": 3.76, "tensor": [[4.9, 0.22, -0.48], [0.12, 3.08, 0.57], [-0.6, 0.5, 3.3]]}, {"site": "O1", "mean": -2.54, "tensor": [[-3.46, -0.06, 0], [-0.17, -1.95, 0], [0, 0, -2.21]]}, {"site": "O2", "mean": -2.44, "tensor": [[-3.38, -0.17, 0.02], [0.16, -1.47, -0.31], [-0.03, -0.29, -2.47]]}, {"site": "O3", "mean": -2.11, "tensor": [[-1.67, 0.54, -0.22], [0.17, -2.82, 0.07], [-0.14, -0.07, -1.85]]}], "infrared_active_frequencies_cm-1": [28, 36, 38, 41, 53, 57, 59, 62, 63, 69, 74, 74, 76, 77, 80, 83, 88, 103, 110, 117, 124, 133, 143, 145, 172, 173, 195, 204, 245, 263, 277, 316, 322, 352, 353, 356, 398, 405, 417, 431, 433, 450, 485, 506, 533, 561, 564, 572], "permittivity_that_each_adds": [0.44, 0.02, 0.03, 0.0, 0.0, 0.03, 0.05, 0.44, 0.01, 0.01, 0.02, 0.2, 0.0, 0.24, 0.08, 0.18, 0.0, 0.0, 0.01, 0.45, 0.0, 0.17, 0.04, 0.05, 0.07, 0.44, 0.19, 2.36, 0.12, 1.18, 0.17, 0.15, 0.31, 0.0, 0.16, 0.04, 0.11, 0.07, 0.02, 0.0, 0.07, 0.19, 0.11, 0.14, 0.04, 0.2, 0.1, 0.0], "other_optical_frequencies_cm-1": [27, 29, 47, 48, 50, 53, 53, 57, 58, 60, 62, 63, 66, 67, 68, 69, 71, 71, 74, 75, 80, 82, 83, 83, 84, 84, 87, 88, 94, 97, 98, 104, 106, 109, 109, 121, 122, 123, 134, 144, 145, 145, 147, 156, 192, 193, 213, 217, 227, 274, 297, 298, 314, 333, 333, 347, 348, 354, 354, 362, 375, 395, 399, 400, 402, 414, 430, 436, 442, 454, 476, 503, 514, 517, 525, 546, 578, 600, 601, 605, 607], "highest_polar_longitudinal_frequency_cm-1": 594}, "ground_state": {"method": "r²SCAN", "program": "dft", "energy_above_hull_meV_per_atom": 6, "magnetic_order": "none"}, "notes_on_the_results": {"notes": ["The k-mesh may be coarse for the vibrations. It wasn't refined further, since a small error in their forces would change the static permittivity by under 4%.", "Of the 8.69 that the ions add to the mean permittivity, 2.36 comes from the vibration at 204 cm⁻¹ (kinetic energy 84% O) and 1.18 from that at 263 cm⁻¹ (91% O). The lowest vibration that adds 0.1 or more is at 28 cm⁻¹ (73% Bi, 16% Ag and 11% O), and adds 0.44. The polar vibrations' mean frequency, weighted by what each adds and taken over inverse squares, is 92 cm⁻¹.", "The lowest optical vibration's kinetic energy is 65% Ag and 27% Bi, and the highest one's 97% O.", "The structure's symmetry forbids piezoelectricity."]}, "run_times": {"this_property": ["r²SCAN DFPT Γ-point phonons, permittivity and Born charges with their ground state (44 atoms, 24 k-points, further k-points of its own for the field's response): 14 min on 16 vCPUs (AMD EPYC)."]}}